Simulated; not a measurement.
{"formula": "CeBiOS2", "space_group": "P4/nmm", "property": "a calculation that gave no result", "of": {"calculation": "harmonic phonons", "settings": {"functional": "r2SCAN", "listed": true}}, "method": {"name": "harmonic phonons, for the crystal as relaxed in r²SCAN+rVV10", "program": "dft"}, "notes": ["The remaining notes are on the crystal's structure and ground state.", "r²SCAN leaves the 4f electron of trivalent Ce at the Fermi level, which can make an insulator a metal. A partly filled 4f shell has several states in r²SCAN, and a calculation can end in one that is up to 0.1 eV per atom above the lowest.", "r²SCAN+rVV10 can give a metal moments that are too large, or that the real one lacks, and can choose the wrong order."], "caution": "Some of these results are doubtful; see the notes after them.", "structure": {"origin_choice": 2, "cell": {"a": 3.995, "c": 13.593}, "sites": [["Ce", "2c", 0.25, 0.25, 0.0911], ["Bi", "2c", 0.25, 0.25, 0.6253], ["O", "2a", 0.75, 0.25, 0], ["S", "2c", 0.25, 0.25, 0.3855], ["S", "2c", 0.25, 0.25, 0.813]], "relaxed_in": "r²SCAN+rVV10", "starting_structure": "a calculated one from the Materials Project"}, "ground_state": {"method": "r²SCAN+rVV10", "program": "dft", "energy_above_hull_meV_per_atom": 6, "magnetic_order": "ferromagnetic", "kind_of_order_is_decided_in_this_method": false}, "notes_on_the_results": {"notes": ["The spectrum isn't settled, since shifts of the atoms by about 0.003 Å changed the energy or the moments by more than harmonic forces allow.", "The remaining notes are on the crystal's structure and ground state.", "The magnetic order is undecided, since the lowest states are too close to rank with confidence.", "A distortion to a lower symmetry strains the crystal by up to 0.4%, which is averaged out in the structure that is given."]}, "run_times": {"this_calculation": ["r²SCAN+rVV10 single point, 36 runs (spin-polarised): from 2.4 min (10 atoms, 288 k-points) to 2.4 h (20 atoms, 144 k-points) on 16 vCPUs, summing to 23 h.", "r²SCAN+rVV10 single point, with its SCF unconverged, 5 runs (20 atoms, 144 k-points, spin-polarised): 23 min to 2.2 h each on 16 vCPUs (AMD EPYC), summing to 4.4 h.", "Together these used 445 vCPU-hours."]}}